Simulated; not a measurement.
{"formula": "Li6Zr6HCl18", "space_group": "P1", "property": "dielectric response", "method": {"name": "r²SCAN finite displacements for the vibrations and the Born charges, by forces and Berry phases, and HSE06 perturbation theory for the electronic permittivity, at 0 K, in its magnetic order", "program": "dft", "known_error": "In our tests of this method on magnetic insulators in which HSE06 gave a value, most of them with a U, the electronic permittivity was typically 5% from the measured one (12 crystals, whose mean errors reached 10%), and the static one typically 7% (15, many measured at room temperature, whose mean errors reached 21%), but no tested crystal had a moment on a 4d or 5d metal."}, "notes": ["Perturbation theory here doesn't take r²SCAN with spin, so the electronic permittivity is HSE06's, on the same structure.", "The indices and the reflectance, at normal incidence, hold well below the gap and above the vibrations, and the polarisability is by Clausius and Mossotti's relation. A single permittivity is a mean over directions, and the single index and the reflectance follow from the mean electronic permittivity. The principal indices are listed lowest first, and the birefringence is their spread.", "Tensors have x along a and y in the plane of a and b, and a Born tensor is that of the atom at its site's listed position, with a row for each direction of the field. An element's sites are numbered in the structure's order.", "The listed frequencies are harmonic, at Γ and transverse, with each degenerate set given once. Stability away from Γ wasn't calculated.", "The static permittivity is for a cell that keeps its shape, so it leaves out any part from a piezoelectric strain.", "The remaining notes are on the crystal's structure and ground state.", "r²SCAN can choose the wrong magnetic order, or give one to a crystal that really has none."], "caution": "Some of these results are doubtful; see the notes after them.", "values": {"static_permittivity": 9.39, "electronic_permittivity": 3.84, "ionic_permittivity": 5.55, "refractive_index": 1.96, "principal_refractive_indices": [1.937, 1.956, 1.988], "birefringence": 0.051, "reflectance_below_the_gap": 0.105, "electronic_polarisability_Å3_per_formula_unit": 76.5, "static_permittivity_tensor": [[9.96, 0.57, -0.32], [0.57, 9.02, -0.1], [-0.32, -0.1, 9.19]], "electronic_permittivity_tensor": [[3.95, 0.02, -0.01], [0.02, 3.76, 0.03], [-0.01, 0.03, 3.82]], "born_charges_e": [{"site": "Li1", "mean": 1.37, "tensor": [[1.44, 0.11, 0.09], [0.09, 1.8, -0.01], [0.12, 0.04, 0.87]]}, {"site": "Li2", "mean": 1.38, "tensor": [[1.44, -0.12, 0], [-0.11, 1.1, -0.42], [0.04, -0.4, 1.58]]}, {"site": "Li3", "mean": 1.37, "tensor": [[1.43, -0.13, 0.05], [-0.12, 1.11, -0.39], [0, -0.41, 1.57]]}, {"site": "Li4", "mean": 1.37, "tensor": [[1.45, 0.1, 0.11], [0.1, 1.81, -0.02], [0.09, 0.03, 0.86]]}, {"site": "Li5", "mean": 1.38, "tensor": [[1.44, 0.04, -0.13], [0.03, 1.11, 0.39], [-0.15, 0.42, 1.59]]}, {"site": "Li6", "mean": 1.38, "tensor": [[1.44, 0.03, -0.13], [0.06, 1.11, 0.4], [-0.11, 0.43, 1.6]]}, {"site": "Zr1", "mean": 1.98, "tensor": [[2.1, -0.16, 0.54], [0.13, 1.37, 0.19], [0.6, -0.34, 2.47]]}, {"site": "Zr2", "mean": 1.37, "tensor": [[1.65, 0.35, -0.12], [0.28, 1.59, -0.33], [-0.05, -0.34, 0.89]]}, {"site": "Zr3", "mean": 1.97, "tensor": [[2.1, -0.46, -0.29], [-0.26, 1.97, 0.29], [-0.61, 0.86, 1.83]]}, {"site": "Zr4", "mean": 1.54, "tensor": [[1.49, -0.39, -0.34], [-0.51, 1.66, 0.27], [-0.49, 0.3, 1.48]]}, {"site": "Zr5", "mean": 2.0, "tensor": [[2.06, 0.83, -0.32], [0.51, 2.31, -0.33], [-0.17, -0.35, 1.65]]}, {"site": "Zr6", "mean": 1.53, "tensor": [[1.48, -0.09, 0.49], [-0.13, 1.27, -0.09], [0.7, -0.12, 1.84]]}, {"site": "H", "mean": 0.04, "tensor": [[0.11, -0.03, 0.02], [-0.03, 0.03, -0.02], [0.02, -0.03, -0.02]]}, {"site": "Cl1", "mean": -1.22, "tensor": [[-1.31, -0.42, 0.19], [-0.42, -1.5, 0.06], [0.27, 0.1, -0.85]]}, {"site": "Cl2", "mean": -1.23, "tensor": [[-1.31, 0.04, -0.45], [-0.04, -0.97, 0.22], [-0.54, 0.25, -1.43]]}, {"site": "Cl3", "mean": -1.0, "tensor": [[-1.41, -0.62, -0.48], [-0.51, -0.81, -0.03], [-0.4, -0.07, -0.78]]}, {"site": "Cl4", "mean": -1.01, "tensor": [[-1.43, -0.69, -0.4], [-0.54, -0.85, -0.01], [-0.35, -0.05, -0.74]]}, {"site": "Cl5", "mean": -1.21, "tensor": [[-1.3, 0.03, -0.39], [-0.04, -0.96, 0.21], [-0.45, 0.24, -1.37]]}, {"site": "Cl6", "mean": -1.21, "tensor": [[-1.3, -0.36, 0.17], [-0.36, -1.46, 0.04], [0.26, 0.07, -0.88]]}, {"site": "Cl7", "mean": -0.99, "tensor": [[-1.43, 0.71, -0.35], [0.59, -0.77, 0.02], [-0.25, 0.02, -0.76]]}, {"site": "Cl8", "mean": -0.92, "tensor": [[-0.57, 0.19, 0.08], [0.26, -0.73, -0.55], [0.17, -0.63, -1.46]]}, {"site": "Cl9", "mean": -1.0, "tensor": [[-1.43, -0.11, 0.78], [-0.12, -0.75, 0.01], [0.62, 0.05, -0.83]]}, {"site": "Cl10", "mean": -0.89, "tensor": [[-0.53, -0.15, 0.15], [-0.24, -1.82, 0.02], [0.14, -0.1, -0.33]]}, {"site": "Cl11", "mean": -0.89, "tensor": [[-0.53, -0.08, -0.17], [-0.03, -0.74, 0.63], [-0.25, 0.6, -1.38]]}, {"site": "Cl12", "mean": -1.23, "tensor": [[-1.31, 0.37, 0.26], [0.47, -1.1, -0.33], [0.25, -0.31, -1.28]]}, {"site": "Cl13", "mean": -1.21, "tensor": [[-1.29, 0.32, 0.22], [0.41, -1.08, -0.3], [0.19, -0.28, -1.27]]}, {"site": "Cl14", "mean": -0.89, "tensor": [[-0.52, -0.07, -0.16], [-0.01, -0.73, 0.66], [-0.28, 0.66, -1.43]]}, {"site": "Cl15", "mean": -0.88, "tensor": [[-0.54, -0.14, 0.16], [-0.23, -1.75, -0.02], [0.14, -0.09, -0.35]]}, {"site": "Cl16", "mean": -1.0, "tensor": [[-1.42, -0.01, 0.79], [-0.06, -0.74, -0.03], [0.65, 0.01, -0.86]]}, {"site": "Cl17", "mean": -0.92, "tensor": [[-0.56, 0.16, 0.01], [0.22, -0.71, -0.56], [0.08, -0.59, -1.48]]}, {"site": "Cl18", "mean": -0.98, "tensor": [[-1.42, 0.75, -0.37], [0.59, -0.77, 0.04], [-0.26, 0.04, -0.73]]}], "infrared_active_frequencies_cm-1": [33, 62, 62, 64, 71, 91, 93, 96, 98, 99, 100, 101, 102, 109, 114, 115, 121, 122, 123, 125, 125, 125, 127, 130, 132, 135, 139, 143, 144, 146, 149, 153, 160, 162, 164, 164, 167, 167, 168, 173, 176, 178, 181, 182, 185, 194, 197, 199, 202, 204, 205, 207, 217, 217, 219, 222, 223, 225, 226, 229, 231, 232, 237, 239, 244, 247, 248, 249, 251, 254, 256, 257, 259, 266, 274, 281, 285, 286, 299, 304, 304, 306, 306, 308, 313, 315, 316, 742, 758, 814], "permittivity_that_each_adds": [0.44, 0.03, 0.0, 0.0, 0.1, 0.02, 0.01, 0.04, 0.0, 0.0, 0.17, 0.07, 0.05, 0.0, 0.07, 0.06, 0.03, 0.01, 0.01, 0.0, 0.01, 0.01, 0.01, 0.0, 0.0, 0.01, 0.0, 0.02, 0.01, 0.01, 0.0, 0.09, 0.02, 0.02, 0.01, 0.01, 0.18, 0.11, 0.1, 0.0, 0.02, 0.03, 0.27, 0.26, 0.3, 0.02, 0.02, 0.01, 0.42, 0.42, 0.41, 0.07, 0.1, 0.07, 0.01, 0.01, 0.01, 0.1, 0.1, 0.01, 0.0, 0.0, 0.03, 0.09, 0.14, 0.14, 0.1, 0.03, 0.15, 0.1, 0.16, 0.01, 0.01, 0.01, 0.0, 0.02, 0.05, 0.05, 0.01, 0.0, 0.01, 0.01, 0.02, 0.0, 0.0, 0.0, 0.0, 0.0, 0.0, 0.0], "other_optical_frequencies_cm-1": [], "highest_polar_longitudinal_frequency_cm-1": 814}, "structure": {"cell": {"a": 8.899, "b": 9.686, "c": 9.702, "alpha": 110.86, "beta": 107.85, "gamma": 107.77}, "sites": [["Li", "1a", 0, 0, 0], ["Li", "1a", 0.0671, 0.5179, 0.693], ["Li", "1a", 0.2531, 0.372, 0.4439], ["Li", "1a", 0.3321, 0.8987, 0.1466], ["Li", "1a", 0.4472, 0.822, 0.5247], ["Li", "1a", 0.8816, 0.0698, 0.626], ["Zr", "1a", 0.4097, 0.3533, 0.8415], ["Zr", "1a", 0.504, 0.3111, 0.1606], ["Zr", "1a", 0.641, 0.6765, 0.2137], ["Zr", "1a", 0.688, 0.2208, 0.9347], ["Zr", "1a", 0.8284, 0.5843, 0.9829], ["Zr", "1a", 0.9142, 0.5366, 0.2982], ["H", "1a", 0.6702, 0.4378, 0.0778], ["Cl", "1a", 0.0349, 0.7494, 0.8838], ["Cl", "1a", 0.1045, 0.2546, 0.5785], ["Cl", "1a", 0.136, 0.7068, 0.2302], ["Cl", "1a", 0.1928, 0.1841, 0.9122], ["Cl", "1a", 0.2226, 0.635, 0.5644], ["Cl", "1a", 0.2945, 0.1443, 0.2615], ["Cl", "1a", 0.3541, 0.6056, 0.9695], ["Cl", "1a", 0.4063, 0.0852, 0.6575], ["Cl", "1a", 0.4552, 0.5494, 0.3347], ["Cl", "1a", 0.5064, 0.0332, 0.0178], ["Cl", "1a", 0.5617, 0.5028, 0.7143], ["Cl", "1a", 0.5986, 0.9395, 0.3773], ["Cl", "1a", 0.7314, 0.9541, 0.7703], ["Cl", "1a", 0.7666, 0.3929, 0.4319], ["Cl", "1a", 0.8192, 0.8592, 0.1245], ["Cl", "1a", 0.8765, 0.3454, 0.8122], ["Cl", "1a", 0.9206, 0.8065, 0.4879], ["Cl", "1a", 0.9765, 0.2883, 0.1739]], "relaxed_in": "r²SCAN", "starting_structure": "a calculated one from the Materials Project"}, "ground_state": {"method": "r²SCAN", "program": "dft", "energy_above_hull_meV_per_atom": 8, "magnetic_order": "ferromagnetic", "kind_of_order_is_decided_in_this_method": false}, "notes_on_the_results": {"notes": ["Of the 5.55 that the ions add to the mean permittivity, 0.44 comes from the vibration at 33 cm⁻¹ (kinetic energy 76% Zr and 22% Cl). The polar vibrations' mean frequency, weighted by what each adds and taken over inverse squares, is 98 cm⁻¹.", "The lowest optical vibration's kinetic energy is 76% Zr and 22% Cl, and the highest one's 99% H.", "Where the gap without exact exchange is narrow or closed, as it is here, HSE06's electronic permittivity can be far off.", "Whether it has a gap depends on its magnetic state, since it is a metal in at least one other that was tried.", "For comparison, the crystal was relaxed again and calculated wholly in PBEsol, with a U of 3.5 eV on Zr. Its volume there is 0.9% smaller. Its gap on the k-mesh is then 1.10 eV. That gives a mean electronic permittivity of 4.28 and a static one of 9.65, with the lowest vibration at 58 cm⁻¹. That relaxation, and any run in PBEsol with phonons or Berry phases, count in this record's times, but not in its values.", "The remaining notes are on the crystal's structure and ground state.", "The crystal's relaxation began in space group R-3 with 31 atoms in the primitive cell, and didn't keep that symmetry.", "In r²SCAN, a gap as narrow as this crystal's is often half the real one, or less."]}, "run_times": {"this_property": ["r²SCAN finite-difference Γ-point phonons with their ground state (31 atoms, 80 k-points, spin-polarised): 5.3 h on 16 vCPUs (Intel Xeon).", "r²SCAN single point with Berry-phase polarisation, 187 runs (31 atoms, 80 k-points, spin-polarised): 48 s to 5.1 min each on 16 vCPUs, summing to 7.0 h.", "HSE06 single point (31 atoms, 18 k-points, spin-polarised): 2.0 min on 16 vCPUs (AMD EPYC).", "HSE06 DFPT permittivity and Born charges with their ground state (31 atoms, 18 k-points, further k-points of its own for the field's response, spin-polarised): 64 min on 32 vCPUs (Intel Xeon).", "PBEsol+U single point, 2 runs (31 atoms, spin-polarised): 29 s (18 k-points) and 2.9 min (80 k-points) on 16 vCPUs (Intel Xeon).", "PBEsol+U relaxation (31 atoms, 18 k-points, spin-polarised, 9 steps): 57 s on 16 vCPUs (AMD EPYC).", "PBEsol+U single point with band energies, 2 runs (31 atoms, 80 k-points, spin-polarised): 2.9 min (bands at 37 k-points) and 4.1 min (bands at 82 k-points) on 16 vCPUs (Intel Xeon).", "PBEsol+U DFPT Γ-point phonons, permittivity and Born charges with their ground state (31 atoms, 48 k-points, 4×4×4 k-mesh for the field's response in a reduced basis, spin-polarised): 12 h on 16 vCPUs (Intel Xeon).", "Together these used 422 vCPU-hours."]}}